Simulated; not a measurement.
{"material": "amorphous Ge₂₃Se₄₂Te₃₅", "nominal_atomic_percent": {"Ge": 23.0, "Se": 42.0, "Te": 35.0}, "how_its_cells_were_made": "A learned potential (a NEP) cooled 6 melts of about 100 atoms (starting temperature 1200 K) at 0.7 K/ps, under 0.3 GPa, and another, PET-MAD, annealed them. VASP, in r²SCAN+rVV10 without spin, then relaxed each glass's atoms and volume at 0 K. The melts were cooled under a load, which was chosen to bring six trial glasses near their measured densities. So fast a quench leaves more disorder than a real glass has, and the composition may really crystallise or unmix.", "cells": 6, "density": {"method": "The volume that VASP's r²SCAN+rVV10 gave after the learned potential's quench.", "known_error": "It was about 4% under the measured density in 32 chalcogenide glasses and films.", "g_per_cm3": 4.78}, "thermal_conductivity": {"method": "Calculated by the harmonic theory of Allen and Feldman, in r²SCAN+rVV10 without spin, by our plane-wave PAW DFT code. That relaxed each cell's atoms again at its volume, to 0.003 eV/Å, and found its force constants by perturbation theory, at 300 eV and Γ. They were interpolated to 4×4×4 wavevectors, with the long-ranged forces of the Born charges. Those forces are left out in cell 4, where the filled and empty levels at that k-point, which may be a defect's, lie within 0.5 eV, and the levels there are smeared by 0.05 eV. A mode's diffusivity sums its couplings to the others by the heat flux, and we gave that sum's delta function a Gaussian's standard deviation of 0.33 meV, which is four spacings of the lower half of the modes. The modes have Bose–Einstein statistics, and the structure is frozen at every temperature. Anharmonicity, the long free paths of sound waves, any electrons' heat and a film's interfaces are left out.", "known_error": "It usually reads low, and it failed its check on changes. For about 35 chalcogenide glasses and films at room temperature, it gave a median of about 0.75 of the measured value, and 0.6 to 1.15 for eight in ten. Most bulk selenides read about 0.7, as did Ge₂Sb₂Te₅, the best-measured film, while one laboratory's films and two Te-rich glasses mostly read high. It followed the changes among bulk Ge–Ga–Se glasses, but among like tellurides it did worse than assuming none. Other temperatures are unchecked, and many such glasses soften or crystallise below 600 K.", "numerical_tests": "In tests on about ten chalcogenide cells, another k-point moved the value at 300 K by up to 4%, and the recommended 500 eV by about 1% at most. Leaving out the Born charges' forces lowered it by 2 to 6%. VASP's force constants, with our own sum, gave 7% more in one cell. Twice the atoms moved GeSe₂'s by −1 ± 3%.", "at_300_k_w_per_m_k": 0.122, "its_standard_error_over_the_cells": 0.003, "by_cell_at_300_k_w_per_m_k": {"1": 0.123, "2": 0.11, "3": 0.125, "4": 0.119, "5": 0.121, "6": 0.133}, "thermal_diffusivity_at_300_k_mm2_per_s": 0.101, "by_temperature_w_per_m_k": {"100 K": 0.113, "150 K": 0.118, "200 K": 0.12, "250 K": 0.121, "300 K": 0.122, "400 K": 0.122, "500 K": 0.123, "600 K": 0.123}}, "minimum_thermal_conductivity": {"method": "Cahill and Pohl's formula, for comparison, with the speeds of sound from Voigt's averages of VASP's r²SCAN+rVV10 elastic constants. For those a learned potential proposed how the ions follow a strain.", "known_error": "It reads high. For about 35 chalcogenides, the value at 300 K was a median 1.3 times the measured one, and 1.1 to 2.1 for eight in ten. Such cells' Young's moduli average about 14% under the measured ones, so the speeds are probably a little low.", "longitudinal_and_transverse_speeds_km_per_s": [2.21, 1.21], "at_300_k_w_per_m_k": 0.25, "at_high_temperature_w_per_m_k": 0.25}, "thermodynamics": {"method": "Our harmonic sums over the same r²SCAN+rVV10 modes of our DFT code, at constant volume.", "known_error": "They weren't checked against measurements. They leave out anharmonicity, expansion, the glass transition and the configurational entropy.", "heat_capacity_j_per_g_k": {"100 K": 0.193, "150 K": 0.224, "200 K": 0.239, "250 K": 0.247, "300 K": 0.252, "400 K": 0.257, "500 K": 0.259, "600 K": 0.261}, "vibrational_entropy_at_300_k_j_per_k_and_mole_of_atoms": 44.1, "zero_point_energy_mev_per_atom": 24.3}, "vibrations": {"method": "Our sums over the same harmonic r²SCAN+rVV10 modes and Allen–Feldman diffusivities of our DFT code, with the cells pooled. A participation ratio is 1 where all atoms share a mode's energy equally.", "known_error": "They weren't checked against measurements. In four cells of various glasses, VASP's wavenumbers agreed within about 5 cm⁻¹ (root mean square). So small a cell describes the lowest band poorly, and overstates a localised mode's participation ratio.", "columns": ["per cent of the modes", "their mean diffusivity in mm²/s", "per cent of the conductivity at 300 K", "their mean participation ratio at Γ", "per cent of the infrared intensity at Γ, by the Born charges of cells 1, 2, 3, 5 and 6"], "by_wavenumber_per_cm": {"0 to 20": [3.6, 0.391, 14.4, 0.34, 0.4], "20 to 40": [10.4, 0.248, 26.6, 0.41, 1.4], "40 to 60": [12.2, 0.177, 22.3, 0.43, 2.7], "60 to 80": [12.9, 0.125, 16.5, 0.43, 4.3], "80 to 100": [11.0, 0.085, 9.5, 0.39, 5.2], "100 to 120": [6.7, 0.049, 3.3, 0.28, 3.8], "120 to 140": [3.3, 0.033, 1.1, 0.19, 2.1], "140 to 160": [4.1, 0.016, 0.7, 0.1, 4.2], "160 to 180": [5.7, 0.013, 0.7, 0.1, 4.6], "180 to 200": [4.6, 0.012, 0.6, 0.1, 3.6], "200 to 220": [3.7, 0.009, 0.3, 0.06, 5.4], "220 to 240": [4.5, 0.015, 0.6, 0.08, 14.5], "240 to 260": [5.1, 0.023, 1.1, 0.12, 20.8], "260 to 280": [5.1, 0.026, 1.2, 0.12, 13.8], "280 to 300": [4.3, 0.019, 0.7, 0.12, 6.9], "300 to 320": [2.7, 0.013, 0.3, 0.08, 5.8], "320 to 340": [0.1, 0.003, 0.0, 0.04, 0.4]}}, "dielectric_response": {"method": "Perturbation theory in r²SCAN+rVV10 by our DFT code, on one shifted k-point, with the ions' part from the harmonic modes at Γ. One soft mode can dominate that part in a cell, so these are medians over cells 1, 2, 3, 5 and 6.", "known_error": "These weren't checked against measurements, and defect levels in a quenched cell's gap can inflate them. In 99 chalcogenide cells the electronic constant was a median 6% above that of a method in VASP, and the static one 9%. In cells 1, 3 and 6, the program warned that the k-points may be too few for this response.", "electronic_dielectric_constant": 9.5, "static_dielectric_constant": 14.6, "mean_born_charges_e": {"Ge": 2.42, "Se": -1.37, "Te": 0.05}}, "run_times": ["r²SCAN+rVV10 relaxation, perturbation theory with a field and Allen–Feldman sums in our DFT code, 5 runs (100 atoms): 1,142 to 2,990 s each on 16 vCPUs (AMD EPYC).", "r²SCAN+rVV10 relaxation, perturbation theory and Allen–Feldman sums in our DFT code (100 atoms): 2,940 s on 16 vCPUs (AMD EPYC)."]}